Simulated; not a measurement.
{"formula": "Ba2CaPdO6", "space_group": "Fm-3m", "property": "Bader charges", "method": {"name": "r²SCAN, with Bader's analysis of the density", "program": "our DFT code", "known_error": "In our tests on over 100 crystals, our DFT code's and VASP's mean charges of an element differed by 0.01 e in the median, and by about 0.3 e at most, in perchlorates, where our DFT code's match a calculation with all the electrons."}, "notes": ["A Bader charge is not an oxidation state: in a salt it's usually smaller, and in an alloy it also counts how the atoms share the space.", "Our own script averages the atoms' charges, and gives any maximum of the density on a bond between two like atoms of a non-metal or metalloid to those atoms.", "Electrons between the atoms, as in an electride, count as an atom's unless the density has a maximum there.", "The remaining notes are on the crystal's structure and ground state.", "Without a U, r²SCAN can turn an insulating oxide or halide with moments into a metal.", "r²SCAN can give a metal moments that are too large, or that the real one lacks, and can choose the wrong order."], "structure": {"cell": {"a": 8.362}, "sites": [["Ba", "8c", 0.25, 0.25, 0.25], ["Ca", "4a", 0, 0, 0], ["Pd", "4b", 0.5, 0.5, 0.5], ["O", "24e", 0.2674, 0, 0]], "relaxed_in": "r²SCAN", "starting_structure": "a calculated one from the Open Quantum Materials Database"}, "values": {"mean_charges_e": {"Ba": 1.6, "Ca": 1.55, "Pd": 1.73, "O": -1.08}, "mean_basin_volumes_Å3": {"Ba": 22.9, "Ca": 10.5, "Pd": 9.8, "O": 13.4}}, "ground_state": {"method": "r²SCAN", "program": "our DFT code", "energy_above_hull_meV_per_atom": 91, "magnetic_order": "ferromagnetic"}, "notes_on_the_results": {"notes": ["The remaining notes are on the crystal's structure and ground state.", "The crystal's relaxation began in space group P2_1/c with 20 atoms in the primitive cell, and ended within 0.03 Å of the higher symmetry of space group Fm-3m."]}, "run_times": {"this_property": ["Our DFT code, r²SCAN single point with Bader charges (20 atoms, 294 k-points, spin-polarised): 72 s on 16 vCPUs (Intel Xeon)."]}}